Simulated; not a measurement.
{"formula": "GeSe2", "space_group": "Ibam", "property": "point defect", "of": {"defect": "Se vacancy"}, "method": {"name": "r²SCAN+rVV10 supercell at one k-point, searched from several starting structures in PBEsol, corrected for its size, and set against HSE06's band edges", "program": "VASP 6.6.1, with our DFT code for the band edges and the permittivity, and pydefect 0.10.1 for the correction", "known_error": "Seven anion vacancies' levels were 0.6 eV from measured ones on average; formation energies were 0.5 eV off for Schottky and Frenkel pairs, nearly all in halides, and a like calculation of neutral oxygen vacancies was 0.8 eV off."}, "notes": ["Charges from +2 to −2 were calculated, in a supercell of 48 atoms whose images lie 12.3 Å apart. There, at one mean-value k-point, away from Γ, VASP relaxed 16 defect structures with PBEsol, and then, with r²SCAN+rVV10, the best at each charge that the defect held. A relaxation stops, often at its first step in the second functional, once it is predicted to gain under 4 meV more in the first or 8 meV in the second, and that gain is counted. One that runs out of steps may have up to 50 meV left. The size correction (after Kumagai and Oba) uses a static permittivity of 5.1 to 11.4 by axis.", "Only the nearest neighbours are listed, so longer bonds may be left out.", "The remaining notes are on the crystal's structure and ground state.", "The gap in r²SCAN+rVV10 is typically 20 to 30% too narrow, by our tests."], "caution": "Some of these results are doubtful; see the notes after them.", "values": {"stable_charges": null, "transition_levels": null, "formation_energy_with_fermi_level_at_valence_band_top_eV": null, "formation_energy_with_fermi_level_in_mid_gap_eV": null}, "structure": {"cell": {"a": 6.254, "b": 9.082, "c": 6.135}, "sites": [["Ge", "4a", 0, 0, 0.25], ["Se", "8j", 0.2165, 0.1319, 0]], "relaxed_in": "r²SCAN+rVV10", "starting_structure": "a calculated one from the Alexandria database"}, "ground_state": {"method": "r²SCAN+rVV10", "program": "our DFT code", "energy_above_hull_meV_per_atom": 40, "magnetic_order": "none"}, "notes_on_the_results": {"notes": ["The band edges are HSE06's, by our DFT code, 1.8 eV apart. Aligned by the mean electrostatic potential, HSE06's valence-band top lies 0.30 eV below r²SCAN+rVV10's, and its conduction-band bottom 0.33 eV above r²SCAN+rVV10's, whose gap is 1.16 eV with the supercell's settings. Unless it is said below, a deep level stays put while those edges move, so its depth changes by that edge's shift.", "The defect's levels aren't settled, since at a charge of +2 the whole cell rearranged. Started from the same rearrangement, the perfect supercell gains nothing that matters in PBEsol, so the rearrangement is the defect's own, and reaches too far for this cell.", "The study goes on without counting those runs of the defect, so none of the numbers below is settled. As the Fermi level rises through the gap, the defect's charge goes from +1 to 0, then −1. (+1/0) lies 0.50 eV above the valence-band top and 1.28 eV below the conduction-band bottom. (0/−1) lies 1.59 eV above the valence-band top and 0.19 eV below the conduction-band bottom.", "At a charge of +1, with one unpaired electron and 86% of the atoms' spin on one Ge and three Se, one Ge atom nearby moves 1.5 Å away from the site, and then has 4 Se at 2.33 to 2.63 Å. At a charge of 0, one Ge atom nearby moves 1.4 Å away from the site, and then has 4 Se at 2.26 to 2.75 Å, while one other Ge atom moves 0.8 Å towards the site. At a charge of −1, with one unpaired electron and 80% of the atoms' spin on two Ge and four Se, its 2 nearest Ge (at first 2.37 Å away) move about 0.2 Å inwards.", "Formation energy, not settled: 1.51 eV with the Fermi level in mid-gap (1.01 eV at the valence-band top and 1.32 eV at the conduction-band bottom), under the conditions of growth that favour the defect most, with a chemical potential, counted from the element at 0 K, of −0.32 eV for Se, in equilibrium with solid GeSe from Alexandria and solid Ge₄Se₉ from the Materials Project. These energies put the crystal 7 meV per atom above its competing phases of other formulas, which is within the functional's error, so it is taken as level with them, which narrows the chemical potentials' range or fixes them.", "At a charge of +1 the defect can capture an electron from the conduction-band bottom, which frees 1.28 eV. Its luminescence isn't settled, since its levels aren't, so these numbers are only for information. The atoms then move, by 5.5 amu^½ Å in mass-weighted distance, and give 0.56 eV to phonons, so the emission peaks at 0.72 eV. Of that relaxation, 0.06 eV is the correction for the cell's size, mostly for the ions' polarisation beyond it. The motion and its forces are only those within the cell. By the forces that set off that motion, the phonons' mean energy is 23 meV, and so the Huang–Rhys factor is 25. That makes the band 0.27 eV wide at half its height in the cold, and 0.41 eV at 300 K. The two states' parabolas cross 0.23 eV up, which is the classical barrier to capture without light. Any error in HSE06's gap passes into these energies.", "At a charge of +2, +1, −1 and −2 at least one starting structure didn't settle, or rearranged the whole cell, and is left out.", "These further numbers aren't settled. Another state at a charge of +2 isn't counted, since the whole cell rearranged. If it is counted, then by r²SCAN+rVV10's own states, at +2, +1, 0, −1 and −2, the uncounted state at a charge of +2 misses being stable by 0.02 eV.", "The remaining notes are on the crystal's structure and ground state.", "The crystal lies 40 meV per atom above another structure of this formula, one from the Materials Project in space group I-42d, whose strongest bonds, judged by their lengths, form a three-dimensional network."]}, "run_times": {"this_property": ["Our DFT code, r²SCAN single point, 2 runs (6 atoms): 3 s (48 k-points) and 7 s (6×6×6 k-mesh) on 4 vCPUs (AMD EPYC).", "Our DFT code, r²SCAN single point with band energies, 3 runs (6 atoms): from 5 s (48 k-points, bands at 15 k-points) to 13 s (5×5×5 k-mesh, bands at 4 k-points) on 4 vCPUs, summing to 26 s.", "Our DFT code, HSE06 single point with band energies (6 atoms, 108 k-points, bands at 1 k-point): 65 s on 16 vCPUs (AMD EPYC).", "Our DFT code, r²SCAN DFPT Γ-point phonons, permittivity and Born charges with their ground state (6 atoms, 5×5×5 k-mesh, further k-points of its own for the field's response): 23 s on 16 vCPUs (AMD EPYC).", "pydefect, finite-size charge corrections, 18 runs: 2 to 3 s each on 4 vCPUs, summing to 38 s.", "Its runs, timed or not, include those on the perfect crystal, and any on an element, but not those behind its hull of competing phases."]}}